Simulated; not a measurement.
{"formula": "MgZnSeS", "space_group": "R3m", "property": "vacancy", "of": {"defect": "S vacancy", "charge": 0}, "method": {"name": "r²SCAN supercell, relaxed in a fixed cell", "program": "dft", "known_error": "In 25 pure metals the vacancy's energy was 0.3 eV from the measured one on average and up to 1.1 eV off, and five vacancies other than O's in compounds with a gap were 0.2 to 1.1 eV too low; no alloy or metallic compound was checked, and of magnetic compounds only two oxides, whose O vacancies were 0.3 and 0.9 eV too high."}, "notes": ["It is in a supercell of 64 atoms that repeats every 11.3 Å.", "In the compound the chemical potential of S is at most its element's, and wherever it is lower, the vacancy costs less by as much.", "Only the neutral defect was calculated, though in a crystal with a gap a charged one may cost less.", "The remaining notes are on the crystal's structure and ground state.", "The gap in r²SCAN is typically 20 to 30% too narrow, by our tests."], "structure": {"cell": {"a": 4.011, "c": 19.619}, "sites": [["Mg", "3a", 0, 0, 0], ["Zn", "3a", 0, 0, 0.4923], ["Se", "3a", 0, 0, 0.8683], ["S", "3a", 0, 0, 0.3731]], "relaxed_in": "r²SCAN", "starting_structure": "a calculated one from the Alexandria database"}, "values": {"formation_energy_with_its_atom_put_in_its_element_eV": 4.33, "the_same_with_no_atom_moved_eV": 4.84, "element_as": "orthorhombic S₈ (space group Fddd)", "change_of_net_moment_muB": 0.0}, "ground_state": {"method": "r²SCAN", "program": "dft", "energy_above_hull_meV_per_atom": 26, "magnetic_order": "none"}, "notes_on_the_results": {"notes": ["Relaxing moves the nearest atoms: 1 Zn by 0.64 Å inwards; 3 Mg by 0.16 Å inwards. The distances that shorten by 0.4 Å or more, to under 3.6 Å, are 3 Mg–Zn from 3.88 to 3.22 Å.", "The crystal's gap in r²SCAN is 2.53 eV, and the vacancy leaves no level deep in it, and no free electrons or holes. Its filled levels lie in the valence band or near it, so any electrons that it frees lie that low, which doesn't rule out a deep donor.", "A learned potential (PET-OMat) gave DFT its first guess, and found no other low minimum by pushing the atoms around this vacancy. From the undistorted crystal, DFT reached the same energy."]}, "run_times": {"this_property": ["The learned potential PET-OMat, relaxations of a supercell with a vacancy (63 atoms, 1 defect position): 27 s on 16 vCPUs (Intel Xeon).", "r²SCAN relaxation in a fixed cell, 3 runs (4 k-points): from 17 s (63 atoms, 7 steps) to 18 s (63 atoms, 4 steps) on 16 vCPUs (AMD EPYC), summing to 52 s.", "r²SCAN single point, 5 runs (63 atoms): from 20 s (4 k-points, spin-polarised) to 31 s (3×3×3 k-mesh) on 16 vCPUs (AMD EPYC), summing to 2.0 min.", "r²SCAN single point, 3 runs: from 5 s (4 atoms, 64 k-points) to 26 s (63 atoms, 4 k-points) on 4 vCPUs (AMD EPYC), summing to 39 s.", "Together these used 55 vCPU-minutes.", "Its runs, timed or not, include those on the perfect crystal, but not any shared ones behind its element's energy."]}}